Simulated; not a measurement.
{"formula": "VW3Se8", "space_group": "P-6m2", "property": "electronic permittivity and Born charges", "method": {"name": "HSE06 perturbation theory, with the ions held, on the structure from r²SCAN+rVV10, in its magnetic order", "program": "dft", "known_error": "In our tests of HSE06 on 15 magnetic insulators, beside four in which it gave no value or didn't finish, the electronic permittivity was typically 6% from the measured one, and no crystal's mean error was much over 10%, except in two compounds of Eu, whose values were 20 and 51% too high, but no tested crystal was made of layers or chains."}, "notes": ["HSE06, or a U, can also open a gap in a crystal that is really a metal, and an insulator's response then doesn't apply to it.", "The structure's stability wasn't tested in HSE06.", "The remaining notes are on the crystal's structure and ground state.", "r²SCAN+rVV10 can give a metal moments that are too large, or that the real one lacks, and can choose the wrong order."], "caution": "Some of these results are doubtful; see the notes after them.", "values": {"electronic_permittivity": null, "refractive_index": null, "principal_refractive_indices": null, "birefringence": null, "reflectance_below_the_gap": null, "electronic_polarisability_Å3_per_formula_unit": null, "electronic_permittivity_tensor": null, "born_charges_e": null}, "structure": {"cell": {"a": 3.31, "c": 26.272}, "sites": [["V", "1a", 0, 0, 0], ["W", "1d", "1/3", "2/3", 0.5], ["W", "2h", "1/3", "2/3", 0.2466], ["Se", "2g", 0, 0, 0.4368], ["Se", "2h", "1/3", "2/3", 0.0604], ["Se", "2i", "2/3", "1/3", 0.1833], ["Se", "2i", "2/3", "1/3", 0.3098]], "relaxed_in": "r²SCAN+rVV10", "starting_structure": "a calculated one, made by putting other elements into a structure from the Materials Project or the Crystallography Open Database and relaxing it with the learned potential PET-OMat"}, "ground_state": {"method": "r²SCAN+rVV10", "program": "dft", "energy_above_hull_meV_per_atom": 6, "magnetic_order": "ferromagnetic", "kind_of_order_is_decided_in_this_method": false}, "notes_on_the_results": {"notes": ["Those differ slightly, which adds to the error of any difference between the runs, and can by itself fail a check.", "The numbers that follow are only as calculated, and are too unsure to count as results. The response to a field didn't converge with the k-points of our usual mesh, and a run on a finer one gave no result.", "Electronic permittivity ε∞, with the ions held: 15.49 in the plane of a and b and 6.15 along c, with a mean of 12.38. Well below the gap and above the vibrations, the mean gives a refractive index of 3.519, and the birefringence is 1.456, with the lower index for a field along c.", "Born charges in e, as means over directions, with their range over an element's sites: V −0.12, W −1.01 to −0.97, Se +0.10 to +0.50.", "The crystal has no gap in r²SCAN+rVV10, and a separate run found one of 0.16 eV in HSE06. That gap is without spin–orbit coupling, which could narrow or close it.", "Where the gap without exact exchange is narrow or closed, as it is here, HSE06's electronic permittivity can be far off.", "The remaining notes are on the crystal's structure and ground state.", "The magnetic order is undecided, since the lowest states are too close to rank with confidence.", "The V ions lie on a symmetry axis and, by a rough count from the net moment, may have their d level partly filled, and no run started from a Jahn–Teller distortion that alternates from ion to ion. So r²SCAN+rVV10 could have missed a gap that needs such a distortion, or an order of the orbitals or charges.", "The ground state's bands, in r²SCAN+rVV10, touch or overlap only slightly, and that functional can close a real gap."]}, "run_times": {"this_property": ["HSE06 single point (12 atoms, 49 k-points, spin-polarised): 56 s on 16 vCPUs (Intel Xeon).", "HSE06 DFPT permittivity and Born charges with their ground state (12 atoms, 49 k-points, spin-polarised): 16 min on 32 vCPUs (AMD EPYC).", "PBEsol+U single point, 8 runs (12 atoms, spin-polarised): from 7 s (36 k-points, light settings) to 90 s (450 k-points) on 4 vCPUs, summing to 3.9 min.", "PBEsol+U search for the lowest filling of the orbitals, 2 runs (12 atoms, 25 k-points, spin-polarised, light settings): 41 s to 3.7 min each on 4 vCPUs (Intel Xeon).", "PBEsol+U single point (12 atoms, 36 k-points, spin-polarised, light settings): 42 s on 4 vCPUs (AMD EPYC).", "PBEsol+U single point with band energies, 2 runs (12 atoms, 450 k-points, spin-polarised): 30 s (bands at 106 k-points) and 2.1 min (bands at 304 k-points) on 16 vCPUs (Intel Xeon).", "PBEsol+U single point with band energies, 2 runs (12 atoms, 450 k-points, spin-polarised): 49 s (bands at 8 k-points) and 59 s (bands at 9 k-points) on 4 vCPUs (Intel Xeon).", "HSE06 DFPT permittivity and Born charges with their ground state, unfinished (12 atoms, 242 k-points, spin-polarised): 10 h on 32 vCPUs (Intel Xeon).", "Together these used 330 vCPU-hours."]}}